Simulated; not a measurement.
{"material": "Zr₂Si on c-BN(110)", "family": "contacts to nitride semiconductors", "design": {"semiconductor": "c-BN", "face": "(110)", "contact": "Zr2Si"}, "name": "Zr₂Si on c-BN(110)", "semiconductor": "c-BN", "semiconductor_face": "(110)", "contact": "Zr2Si", "contact_structure": "relaxed from COD 2310931", "contact_space_group": "I4/mcm", "spin": "none, so any magnetic order is left out", "terminating_element": null, "segregated_element": null, "method": "Periodic cells of alternating semiconductor and contact, each with two interfaces and its own orientation of the contact, which takes the strain. The learned potential PET-MAD chose each cell's endings and arrangement. Our DFT code then relaxed all but the semiconductor's middle in r²SCAN (PAW, 480 eV). A barrier joins r²SCAN's Fermi level to the bulk's HSE06 band edges through the electrostatic potential in that middle, with spin–orbit coupling in the valence edge. It and the interface energy are means of the cell's two interfaces. The interface energy is against the bulk semiconductor and the strained contact, whose strain energy is the learned potential's, at the chemical potentials given, which are in the middle of any range that is left free, and against the pure element for any added atoms. That with no reservoir has each cell at the potentials that favour it least, of those that the two crystals allow. A relaxation has settled once its forces are under 0.12 eV/Å and the next step promises under 0.03 eV, or once they are under 0.35 eV/Å and two steps have gained under 0.03 eV.", "check_against_measurements": {"summary": "This method failed its comparison with measurements on such contacts. Against published electron barriers of 13 contacts on GaN and AlN, it was 1.16 eV off (root mean square), though studies of n-type and p-type layers differ by more than that among themselves. Within one study, the difference between two contacts was 1.00 eV off, which is worse than the 0.42 eV of predicting none. AlGaN₂, BN, most compounds and interface energies are unchecked. That comparison came before the search was made to favour stoichiometric faces, and a rerun of most of its cases was still worse than predicting none. The calculated gaps of GaN and AlN are 3.15 and 5.61 eV, against a measured 3.43 (Liu et al., MRS Proceedings) and 6.02 (Physical Review B 82, 075208, 2010). So these values are this method's, and aren't known to be a real contact's.", "properties": {}}, "notes": ["every interface is clean and at 0 K; the search lets the outer 3 to 4 Å of each crystal mix, which for a reactive metal can take up most or all of the contact, as that may be only 11 Å thick", "the search is short and can miss the lowest arrangement, and the barriers have no image lowering or band bending", "the k-mesh is shifted to leave out the zone's centre, so states at a band's very edge aren't sampled; a negative barrier means that the Fermi level lies in the band, and its size is rough", "VASP supplied the band edges' small steps from the k-mesh to the true extrema, and the spin–orbit shift", "in choosing the cells, any more or less N than a stoichiometric face has was priced at whichever end of the semiconductor's range of chemical potentials favours it least"], "electron_barrier_eV": 3.5, "hole_barrier_eV": 2.29, "hse06_band_gap_eV": 5.78, "interface_energy_J_per_m2": 2.88, "interface_energy_with_no_reservoir_J_per_m2": 3.26, "values_are": "means over the cells", "cells_without_a_result": 0, "barrier_standard_error_eV": 0.19, "barrier_standard_error_is": "from the 0.27 eV by which such a contact's cells usually scatter", "chemical_potentials_against_the_elements_eV": {"B": -1.32, "N": -1.32, "Zr": -0.63, "Si": -1.25}, "cells": [{"contact_face": "(310)", "contact_strains_percent": [3.4, -3.5], "area_angstrom2": 55.4, "formula": "B86N90Si12Zr24", "electron_barrier_eV": 3.68, "hole_barrier_eV": 2.1, "interface_energy_J_per_m2": 2.45, "k_mesh": [6, 4, 1], "largest_force_eV_per_angstrom": 0.176, "relaxation_settled": true, "thickest_mixed_layer_angstrom": 0.0, "contact_atoms": 36, "contact_atoms_over_3.6_angstrom_from_the_semiconductors": 21, "structure_from_the_learned_potential": {"lattice_angstrom": [[-5.11, 0.0, 0.0], [-2.555, -10.84, 0.0], [0.001, 2.352, 31.514]], "species": ["Zr", "Zr", "Si", "Si", "Zr", "Zr", "Zr", "Zr", "Si", "Si", "Zr", "Zr", "N", "N", "N", "N", "B", "N", "N", "B", "B", "B", "B", "N", "N", "B", "B", "B", "N", "N", "N", "N", "B", "B", "B", "N", "N", "B", "B", "N", "N", "B", "B", "N", "N", "B", "B", "N", "B", "B", "B", "N", "N", "N", "N", "N", "B", "B", "N", "N", "N", "N", "N", "N", "B", "B", "B", "B", "B", "B", "N", "N", "N", "N", "N", "N", "B", "B", "B", "B", "B", "B", "N", "N", "N", "N", "N", "N", "B", "B", "B", "B", "B", "B", "N", "N", "N", "N", "N", "N", "B", "B", "B", "B", "B", "B", "N", "N", "N", "N", "N", "N", "B", "B", "B", "B", "B", "B", "N", "N", "N", "N", "N", "N", "B", "B", "B", "B", "B", "B", "B", "N", "B", "B", "N", "B", "B", "N", "N", "N", "B", "N", "N", "N", "N", "N", "N", "B", "N", "B", "B", "B", "B", "B", "B", "B", "B", "B", "N", "N", "N", "N", "N", "N", "B", "B", "N", "N", "B", "N", "B", "B", "B", "N", "B", "B", "N", "N", "B", "B", "B", "B", "N", "N", "N", "N", "N", "N", "Zr", "Zr", "Si", "Si", "Zr", "Zr", "Zr", "Zr", "Si", "Si", "Zr", "Zr", "Zr", "Zr", "Si", "Si", "Zr", "Zr", "Zr", "Zr", "Si", "Si", "Zr", "Zr"], "cartesian_positions_angstrom": [[-5.111, -5.648, -12.348], [-5.111, -9.231, -12.234], [-1.306, -0.959, -11.914], [-3.805, -0.96, -11.915], [-2.559, -3.577, -11.725], [-2.557, -7.234, -11.66], [-2.556, -9.846, -10.326], [-5.112, -2.725, -10.244], [-1.28, -5.351, -9.947], [-3.83, -5.347, -9.946], [-2.558, -0.63, -9.209], [-5.112, -7.974, -9.203], [-3.79, -6.284, -8.379], [-6.439, -9.902, -8.376], [-6.427, -6.283, -8.377], [-3.786, -9.905, -8.377], [-2.553, -7.107, -8.241], [-1.287, -2.696, -8.243], [-3.831, -2.693, -8.24], [-2.559, -3.471, -8.134], [-2.556, -10.696, -8.121], [-5.114, -3.512, -8.081], [-3.846, -5.441, -7.055], [-2.563, -8.12, -7.059], [-2.557, -4.521, -7.06], [-6.377, -5.442, -7.052], [-6.386, -9.045, -7.024], [-3.845, -9.048, -7.023], [-5.113, -4.539, -7.017], [-5.115, -8.226, -6.985], [-5.116, -0.891, -6.994], [-2.559, -0.964, -6.95], [-3.83, -1.781, -6.942], [-1.289, -1.783, -6.946], [-5.107, -7.244, -5.784], [-3.829, -6.327, -5.772], [-6.391, -6.336, -5.775], [-2.556, -7.226, -5.762], [-5.11, -10.846, -5.752], [-3.824, -9.952, -5.743], [-6.399, -9.949, -5.738], [-2.559, -3.609, -5.718], [-2.556, -10.83, -5.706], [-1.273, -2.72, -5.71], [-3.847, -2.722, -5.707], [-5.114, -3.624, -5.693], [-3.839, -5.427, -4.475], [-2.562, -8.13, -4.487], [-1.282, -5.434, -4.479], [-3.835, -9.035, -4.474], [-6.387, -9.026, -4.471], [-2.56, -4.531, -4.48], [-5.108, -8.132, -4.476], [-5.118, -4.537, -4.459], [-2.565, -0.908, -4.458], [-5.116, -0.908, -4.458], [-1.285, -1.803, -4.446], [-3.838, -1.806, -4.445], [-1.278, -2.71, -3.194], [-3.832, -9.936, -3.194], [-3.832, -2.71, -3.194], [-6.387, -9.936, -3.194], [-6.387, -6.323, -3.194], [-3.832, -6.323, -3.194], [0.0, 0.0, -3.194], [-2.555, -7.227, -3.194], [-2.555, 0.0, -3.194], [-5.11, -7.227, -3.194], [-5.11, -3.613, -3.194], [-2.555, -3.613, -3.194], [-5.11, -0.903, -1.916], [-2.555, -8.13, -1.916], [-2.555, -0.903, -1.916], [-5.11, -8.13, -1.916], [-5.11, -4.517, -1.916], [-2.555, -4.517, -1.916], [-6.387, -9.033, -1.916], [-1.278, -5.42, -1.916], [-3.832, -9.033, -1.916], [-3.832, -5.42, -1.916], [-3.832, -1.807, -1.916], [-1.278, -1.807, -1.916], [-6.387, -9.936, -0.639], [-6.387, -6.323, -0.639], [-3.832, -9.936, -0.639], [-3.832, -6.323, -0.639], [-3.832, -2.71, -0.639], [-1.278, -2.71, -0.639], [-5.11, -7.227, -0.639], [-5.11, -3.613, -0.639], [-2.555, -7.227, -0.639], [-2.555, -3.613, -0.639], [-2.555, 0.0, -0.639], [0.0, 0.0, -0.639], [-5.11, -8.13, 0.639], [-5.11, -4.517, 0.639], [-2.555, -8.13, 0.639], [-2.555, -4.517, 0.639], [-2.555, -0.903, 0.639], [-5.11, -0.903, 0.639], [-3.832, -5.42, 0.639], [-3.832, -1.807, 0.639], [-1.278, -5.42, 0.639], [-1.278, -1.807, 0.639], [-3.832, -9.033, 0.639], [-6.387, -9.033, 0.639], [-3.832, -6.323, 1.916], [-3.832, -2.71, 1.916], [-6.387, -6.323, 1.916], [-1.278, -2.71, 1.916], [-3.832, -9.936, 1.916], [-6.387, -9.936, 1.916], [-2.555, -3.613, 1.916], [-2.555, 0.0, 1.916], [-5.11, -3.613, 1.916], [0.0, 0.0, 1.916], [-2.555, -7.227, 1.916], [-5.11, -7.227, 1.916], [-2.555, -4.517, 3.194], [-2.555, -0.903, 3.194], [-5.11, -4.517, 3.194], [-5.11, -0.903, 3.194], [-2.555, -8.13, 3.194], [-5.11, -8.13, 3.194], [-1.278, -1.807, 3.194], [-3.832, -9.033, 3.194], [-3.832, -1.807, 3.194], [-6.387, -9.033, 3.194], [-1.278, -5.42, 3.194], [-3.832, -5.42, 3.194], [-2.555, -7.227, 4.46], [-6.392, -9.944, 4.468], [-5.111, -3.614, 4.466], [-2.558, -3.617, 4.469], [-3.836, -2.714, 4.469], [-2.557, -10.84, 4.463], [-5.11, -10.839, 4.468], [-1.281, -2.717, 4.468], [-3.832, -9.942, 4.471], [-6.384, -6.329, 4.473], [-5.107, -7.236, 4.47], [-3.836, -6.326, 4.472], [-2.556, -8.127, 5.731], [-5.112, -8.135, 5.738], [-2.556, -0.908, 5.741], [-5.114, -4.516, 5.747], [-2.558, -4.518, 5.747], [-3.838, -1.796, 5.73], [-5.117, -0.901, 5.743], [-1.278, -1.804, 5.731], [-6.387, -9.033, 5.735], [-3.834, -9.032, 5.739], [-3.838, -5.423, 5.746], [-1.277, -5.424, 5.747], [-5.105, -3.615, 6.992], [-2.557, -7.22, 6.981], [-2.556, -3.613, 7.001], [-2.559, -10.824, 6.996], [-1.262, -2.718, 7.013], [-3.846, -2.708, 7.014], [-6.402, -9.945, 7.018], [-6.384, -6.332, 7.019], [-3.829, -9.947, 7.021], [-3.841, -6.332, 7.015], [-5.11, -7.245, 7.028], [-5.115, -10.839, 7.034], [-5.117, -8.192, 8.238], [-2.559, -8.126, 8.248], [-1.288, -1.762, 8.262], [-2.56, -4.552, 8.269], [-3.817, -1.754, 8.265], [-6.377, -9.027, 8.279], [-3.853, -9.023, 8.277], [-2.55, -0.941, 8.272], [-6.388, -5.465, 8.318], [-3.838, -5.468, 8.314], [-5.112, -4.558, 8.333], [-5.111, -0.866, 8.334], [-5.109, -3.511, 9.377], [-2.558, -7.119, 9.389], [-2.558, -3.625, 9.467], [-2.555, -10.616, 9.464], [-3.819, -2.746, 9.507], [-1.294, -2.752, 9.507], [-3.76, -6.301, 9.598], [-6.464, -6.304, 9.598], [-3.778, -9.787, 9.645], [-6.443, -9.787, 9.649], [-5.11, -7.702, 10.432], [-2.554, -0.358, 10.541], [-3.841, -3.068, 11.37], [-1.266, -3.07, 11.373], [-2.554, -5.603, 11.352], [-2.557, -9.276, 11.528], [-5.111, -1.07, 12.861], [-5.109, -4.802, 13.021], [-6.369, -7.338, 13.134], [-3.847, -7.338, 13.137], [-5.111, -9.909, 13.467], [-2.556, -2.678, 13.712], [-2.555, -5.458, 14.924], [-2.554, -9.083, 15.021], [-1.275, -0.785, 15.343], [-3.834, -0.786, 15.345], [-5.111, -3.362, 15.627], [-5.11, -7.034, 15.681], [-5.111, -9.758, 17.064], [-2.554, -2.596, 17.155], [-3.841, -5.162, 17.411], [-1.268, -5.164, 17.412], [-2.556, -7.701, 17.721], [-5.112, -0.51, 17.854]]}, "structure_relaxed_in_r2scan": {"lattice_angstrom": [[-5.11, 0.0, 0.0], [-2.555, -10.84, 0.0], [-0.003, 2.327, 31.489]], "species": ["Zr", "Zr", "Si", "Si", "Zr", "Zr", "Zr", "Zr", "Si", "Si", "Zr", "Zr", "N", "N", "N", "N", "B", "N", "N", "B", "B", "B", "B", "N", "N", "B", "B", "B", "N", "N", "N", "N", "B", "B", "B", "N", "N", "B", "B", "N", "N", "B", "B", "N", "N", "B", "B", "N", "B", "B", "B", "N", "N", "N", "N", "N", "B", "B", "N", "N", "N", "N", "N", "N", "B", "B", "B", "B", "B", "B", "N", "N", "N", "N", "N", "N", "B", "B", "B", "B", "B", "B", "N", "N", "N", "N", "N", "N", "B", "B", "B", "B", "B", "B", "N", "N", "N", "N", "N", "N", "B", "B", "B", "B", "B", "B", "N", "N", "N", "N", "N", "N", "B", "B", "B", "B", "B", "B", "N", "N", "N", "N", "N", "N", "B", "B", "B", "B", "B", "B", "B", "N", "B", "B", "N", "B", "B", "N", "N", "N", "B", "N", "N", "N", "N", "N", "N", "B", "N", "B", "B", "B", "B", "B", "B", "B", "B", "B", "N", "N", "N", "N", "N", "N", "B", "B", "N", "N", "B", "N", "B", "B", "B", "N", "B", "B", "N", "N", "B", "B", "B", "B", "N", "N", "N", "N", "N", "N", "Zr", "Zr", "Si", "Si", "Zr", "Zr", "Zr", "Zr", "Si", "Si", "Zr", "Zr", "Zr", "Zr", "Si", "Si", "Zr", "Zr", "Zr", "Zr", "Si", "Si", "Zr", "Zr"], "cartesian_positions_angstrom": [[-5.108, -5.607, -12.345], [-5.109, -9.19, -12.231], [-1.306, -0.908, -11.894], [-3.804, -0.909, -11.894], [-2.554, -3.546, -11.66], [-2.557, -7.2, -11.617], [-2.556, -9.746, -10.297], [-5.11, -2.677, -10.201], [-1.255, -5.256, -9.923], [-3.855, -5.252, -9.921], [-2.555, -0.616, -9.134], [-5.109, -7.883, -9.164], [-3.785, -6.236, -8.394], [-6.434, -9.883, -8.386], [-6.434, -6.236, -8.394], [-3.785, -9.883, -8.386], [-2.555, -7.117, -8.35], [-1.284, -2.666, -8.239], [-3.826, -2.664, -8.238], [-2.556, -3.454, -8.158], [-2.554, -10.708, -8.146], [-5.109, -3.519, -8.109], [-3.843, -5.424, -7.07], [-2.555, -8.1, -7.077], [-2.554, -4.503, -7.056], [-6.377, -5.427, -7.068], [-6.38, -9.028, -7.046], [-3.84, -9.028, -7.046], [-5.111, -4.521, -7.015], [-5.11, -8.198, -6.995], [-5.111, -0.88, -6.996], [-2.554, -0.949, -6.94], [-3.827, -1.768, -6.952], [-1.283, -1.77, -6.951], [-5.109, -7.24, -5.794], [-3.833, -6.324, -5.785], [-6.388, -6.33, -5.785], [-2.558, -7.223, -5.779], [-5.111, -10.831, -5.756], [-3.822, -9.939, -5.752], [-6.398, -9.937, -5.749], [-2.556, -3.611, -5.724], [-2.555, -10.818, -5.712], [-1.269, -2.72, -5.713], [-3.841, -2.718, -5.714], [-5.11, -3.617, -5.703], [-3.835, -5.432, -4.482], [-2.556, -8.124, -4.482], [-1.275, -5.435, -4.485], [-3.834, -9.028, -4.48], [-6.386, -9.025, -4.478], [-2.553, -4.53, -4.475], [-5.109, -8.123, -4.474], [-5.111, -4.531, -4.464], [-2.555, -0.901, -4.455], [-5.11, -0.903, -4.456], [-1.279, -1.801, -4.452], [-3.831, -1.802, -4.452], [-1.278, -2.71, -3.194], [-3.832, -9.936, -3.194], [-3.832, -2.71, -3.194], [-6.387, -9.936, -3.194], [-6.387, -6.323, -3.194], [-3.832, -6.323, -3.194], [0.0, 0.0, -3.194], [-2.555, -7.227, -3.194], [-2.555, 0.0, -3.194], [-5.11, -7.227, -3.194], [-5.11, -3.613, -3.194], [-2.555, -3.613, -3.194], [-5.11, -0.903, -1.916], [-2.555, -8.13, -1.916], [-2.555, -0.903, -1.916], [-5.11, -8.13, -1.916], [-5.11, -4.517, -1.916], [-2.555, -4.517, -1.916], [-6.387, -9.033, -1.916], [-1.278, -5.42, -1.916], [-3.832, -9.033, -1.916], [-3.832, -5.42, -1.916], [-3.832, -1.807, -1.916], [-1.278, -1.807, -1.916], [-6.387, -9.936, -0.639], [-6.387, -6.323, -0.639], [-3.832, -9.936, -0.639], [-3.832, -6.323, -0.639], [-3.832, -2.71, -0.639], [-1.278, -2.71, -0.639], [-5.11, -7.227, -0.639], [-5.11, -3.613, -0.639], [-2.555, -7.227, -0.639], [-2.555, -3.613, -0.639], [-2.555, 0.0, -0.639], [0.0, 0.0, -0.639], [-5.11, -8.13, 0.639], [-5.11, -4.517, 0.639], [-2.555, -8.13, 0.639], [-2.555, -4.517, 0.639], [-2.555, -0.903, 0.639], [-5.11, -0.903, 0.639], [-3.832, -5.42, 0.639], [-3.832, -1.807, 0.639], [-1.278, -5.42, 0.639], [-1.278, -1.807, 0.639], [-3.832, -9.033, 0.639], [-6.387, -9.033, 0.639], [-3.832, -6.323, 1.916], [-3.832, -2.71, 1.916], [-6.387, -6.323, 1.916], [-1.278, -2.71, 1.916], [-3.832, -9.936, 1.916], [-6.387, -9.936, 1.916], [-2.555, -3.613, 1.916], [-2.555, 0.0, 1.916], [-5.11, -3.613, 1.916], [0.0, 0.0, 1.916], [-2.555, -7.227, 1.916], [-5.11, -7.227, 1.916], [-2.555, -4.517, 3.194], [-2.555, -0.903, 3.194], [-5.11, -4.517, 3.194], [-5.11, -0.903, 3.194], [-2.555, -8.13, 3.194], [-5.11, -8.13, 3.194], [-1.278, -1.807, 3.194], [-3.832, -9.033, 3.194], [-3.832, -1.807, 3.194], [-6.387, -9.033, 3.194], [-1.278, -5.42, 3.194], [-3.832, -5.42, 3.194], [-2.555, -7.226, 4.466], [-6.388, -9.935, 4.472], [-5.11, -3.61, 4.466], [-2.555, -3.611, 4.465], [-3.834, -2.708, 4.471], [-2.554, -10.836, 4.469], [-5.111, -10.837, 4.471], [-1.277, -2.708, 4.47], [-3.832, -9.938, 4.47], [-6.388, -6.32, 4.472], [-5.11, -7.227, 4.47], [-3.832, -6.321, 4.472], [-2.555, -8.132, 5.736], [-5.11, -8.131, 5.738], [-2.555, -0.903, 5.746], [-5.109, -4.516, 5.746], [-2.556, -4.513, 5.74], [-3.832, -1.799, 5.743], [-5.11, -0.902, 5.751], [-1.278, -1.799, 5.742], [-6.383, -9.034, 5.75], [-3.837, -9.033, 5.747], [-3.834, -5.425, 5.753], [-1.277, -5.422, 5.753], [-5.111, -3.604, 6.994], [-2.554, -7.22, 7.0], [-2.555, -3.613, 7.01], [-2.556, -10.822, 7.02], [-1.268, -2.705, 7.024], [-3.843, -2.707, 7.023], [-6.392, -9.95, 7.029], [-6.383, -6.326, 7.022], [-3.827, -9.948, 7.027], [-3.837, -6.328, 7.023], [-5.111, -7.238, 7.041], [-5.109, -10.84, 7.051], [-5.11, -8.178, 8.244], [-2.555, -8.122, 8.259], [-1.29, -1.754, 8.288], [-2.555, -4.536, 8.266], [-3.819, -1.755, 8.287], [-6.374, -9.013, 8.292], [-3.847, -9.014, 8.292], [-2.555, -0.935, 8.293], [-6.392, -5.447, 8.322], [-3.828, -5.448, 8.322], [-5.11, -4.545, 8.32], [-5.109, -0.864, 8.352], [-5.11, -3.51, 9.354], [-2.555, -7.141, 9.422], [-2.555, -3.647, 9.485], [-2.555, -10.657, 9.533], [-3.826, -2.757, 9.529], [-1.284, -2.758, 9.529], [-3.751, -6.276, 9.591], [-6.468, -6.276, 9.592], [-3.777, -9.771, 9.659], [-6.443, -9.772, 9.66], [-5.109, -7.675, 10.393], [-2.554, -0.353, 10.507], [-3.829, -3.085, 11.381], [-1.28, -3.082, 11.383], [-2.555, -5.612, 11.36], [-2.554, -9.275, 11.541], [-5.11, -1.002, 12.886], [-5.109, -4.779, 13.036], [-6.369, -7.328, 13.178], [-3.851, -7.328, 13.18], [-5.111, -9.891, 13.504], [-2.556, -2.611, 13.692], [-2.556, -5.425, 14.924], [-2.558, -9.064, 15.052], [-1.277, -0.759, 15.383], [-3.836, -0.759, 15.382], [-5.111, -3.332, 15.628], [-5.108, -7.014, 15.692], [-5.115, -9.723, 17.09], [-2.557, -2.576, 17.157], [-3.838, -5.135, 17.407], [-1.275, -5.134, 17.407], [-2.557, -7.687, 17.713], [-5.112, -0.492, 17.87]]}}, {"contact_face": "(101)", "contact_strains_percent": [3.8, -5.1], "area_angstrom2": 55.4, "formula": "B84N84Si12Zr24", "electron_barrier_eV": 3.31, "hole_barrier_eV": 2.47, "interface_energy_J_per_m2": 3.32, "rough_electron_barriers_at_the_semiconductors_upper_and_lower_faces_from_the_field_in_its_middle_eV": [3.24, 3.39], "k_mesh": [6, 4, 1], "largest_force_eV_per_angstrom": 0.216, "relaxation_settled": true, "thickest_mixed_layer_angstrom": 0.5, "contact_atoms": 36, "contact_atoms_over_3.6_angstrom_from_the_semiconductors": 21, "structure_from_the_learned_potential": {"lattice_angstrom": [[-5.11, 0.0, 0.0], [-2.555, -10.84, 0.0], [2.687, 4.416, 30.831]], "species": ["Zr", "Zr", "Si", "Si", "Zr", "Zr", "Zr", "Si", "Si", "Zr", "Zr", "B", "Zr", "N", "N", "N", "N", "B", "B", "B", "N", "N", "B", "B", "N", "B", "B", "B", "N", "N", "B", "N", "N", "N", "B", "B", "B", "N", "N", "B", "N", "N", "B", "B", "B", "N", "B", "N", "B", "B", "B", "N", "B", "N", "N", "N", "N", "B", "N", "B", "N", "N", "N", "N", "N", "N", "B", "B", "B", "B", "B", "B", "N", "N", "N", "N", "N", "N", "B", "B", "B", "B", "B", "B", "N", "N", "N", "N", "N", "N", "B", "B", "B", "B", "B", "B", "N", "N", "N", "N", "N", "N", "B", "B", "B", "B", "B", "B", "N", "N", "N", "N", "N", "N", "B", "B", "B", "B", "B", "B", "N", "N", "N", "N", "N", "N", "B", "B", "B", "B", "B", "B", "B", "N", "N", "N", "B", "B", "B", "N", "N", "N", "B", "B", "B", "N", "N", "N", "B", "B", "B", "N", "B", "N", "N", "B", "B", "N", "B", "B", "N", "B", "N", "N", "N", "N", "B", "B", "B", "B", "N", "B", "B", "B", "N", "N", "N", "N", "N", "Zr", "B", "Si", "Zr", "Zr", "Si", "Zr", "Zr", "Zr", "Si", "Si", "Zr", "Zr", "Zr", "Zr", "Si", "Si", "Zr", "Zr", "Zr", "Zr", "Si", "Si", "Zr", "Zr"], "cartesian_positions_angstrom": [[-3.907, -0.51, -12.74], [-5.196, -6.008, -12.451], [-3.862, -3.5, -12.31], [-5.131, -8.831, -12.191], [-1.325, -2.598, -12.001], [-2.583, -7.968, -11.839], [-3.884, -10.723, -10.49], [-5.203, -4.292, -10.314], [-6.472, -9.863, -10.208], [-2.615, -5.414, -10.161], [-3.803, -1.848, -10.105], [-1.254, -2.208, -9.662], [-5.119, -7.502, -9.348], [-6.481, -6.257, -8.364], [-3.744, -6.262, -8.358], [-3.858, -9.981, -8.326], [-6.393, -9.962, -8.265], [-5.071, -3.589, -8.25], [-2.574, -10.784, -8.242], [-5.112, -10.817, -8.234], [-1.27, -2.735, -8.233], [-3.813, -2.734, -8.162], [-2.56, -3.535, -8.136], [-2.554, -7.059, -8.125], [-2.559, -8.133, -7.059], [-6.374, -5.428, -7.046], [-3.86, -9.027, -7.046], [-3.834, -5.426, -7.042], [-5.103, -4.551, -7.044], [-5.114, -8.183, -7.04], [-6.372, -9.016, -7.018], [-5.11, -0.912, -7.024], [-2.554, -0.922, -7.009], [-2.546, -4.526, -7.001], [-1.27, -1.794, -6.987], [-3.83, -1.802, -6.96], [-5.11, -7.252, -5.802], [-6.391, -6.337, -5.765], [-3.832, -6.332, -5.766], [-2.557, -7.225, -5.739], [-3.827, -9.938, -5.75], [-6.396, -9.94, -5.742], [-5.109, -3.622, -5.734], [-5.108, -10.834, -5.73], [-2.557, -10.836, -5.73], [-1.274, -2.714, -5.73], [-2.552, -3.611, -5.71], [-3.836, -2.712, -5.713], [-1.276, -5.432, -4.476], [-3.835, -5.432, -4.473], [-3.834, -9.031, -4.472], [-2.555, -8.129, -4.479], [-6.387, -9.032, -4.469], [-5.113, -8.132, -4.478], [-5.112, -4.533, -4.476], [-2.555, -4.533, -4.47], [-2.551, -0.903, -4.464], [-1.276, -1.806, -4.458], [-5.111, -0.908, -4.464], [-3.828, -1.805, -4.455], [-1.278, -2.71, -3.194], [-3.832, -9.936, -3.194], [-3.832, -2.71, -3.194], [-6.387, -9.936, -3.194], [-6.387, -6.323, -3.194], [-3.832, -6.323, -3.194], [0.0, 0.0, -3.194], [-2.555, -7.227, -3.194], [-2.555, 0.0, -3.194], [-5.11, -7.227, -3.194], [-5.11, -3.613, -3.194], [-2.555, -3.613, -3.194], [-5.11, -0.903, -1.916], [-2.555, -8.13, -1.916], [-2.555, -0.903, -1.916], [-5.11, -8.13, -1.916], [-5.11, -4.517, -1.916], [-2.555, -4.517, -1.916], [-6.387, -9.033, -1.916], [-1.278, -5.42, -1.916], [-3.832, -9.033, -1.916], [-3.832, -5.42, -1.916], [-3.832, -1.807, -1.916], [-1.278, -1.807, -1.916], [-6.387, -9.936, -0.639], [-6.387, -6.323, -0.639], [-3.832, -9.936, -0.639], [-3.832, -6.323, -0.639], [-3.832, -2.71, -0.639], [-1.278, -2.71, -0.639], [-5.11, -7.227, -0.639], [-5.11, -3.613, -0.639], [-2.555, -7.227, -0.639], [-2.555, -3.613, -0.639], [-2.555, 0.0, -0.639], [0.0, 0.0, -0.639], [-5.11, -8.13, 0.639], [-5.11, -4.517, 0.639], [-2.555, -8.13, 0.639], [-2.555, -4.517, 0.639], [-2.555, -0.903, 0.639], [-5.11, -0.903, 0.639], [-3.832, -5.42, 0.639], [-3.832, -1.807, 0.639], [-1.278, -5.42, 0.639], [-1.278, -1.807, 0.639], [-3.832, -9.033, 0.639], [-6.387, -9.033, 0.639], [-3.832, -6.323, 1.916], [-3.832, -2.71, 1.916], [-6.387, -6.323, 1.916], [-1.278, -2.71, 1.916], [-3.832, -9.936, 1.916], [-6.387, -9.936, 1.916], [-2.555, -3.613, 1.916], [-2.555, 0.0, 1.916], [-5.11, -3.613, 1.916], [0.0, 0.0, 1.916], [-2.555, -7.227, 1.916], [-5.11, -7.227, 1.916], [-2.555, -4.517, 3.194], [-2.555, -0.903, 3.194], [-5.11, -4.517, 3.194], [-5.11, -0.903, 3.194], [-2.555, -8.13, 3.194], [-5.11, -8.13, 3.194], [-1.278, -1.807, 3.194], [-3.832, -9.033, 3.194], [-3.832, -1.807, 3.194], [-6.387, -9.033, 3.194], [-1.278, -5.42, 3.194], [-3.832, -5.42, 3.194], [-5.109, -7.238, 4.455], [-6.384, -6.339, 4.459], [-3.832, -2.706, 4.467], [-1.279, -2.707, 4.47], [-2.557, -3.607, 4.457], [-5.107, -3.607, 4.458], [-2.553, -7.235, 4.469], [-3.834, -6.334, 4.48], [-3.831, -9.942, 4.482], [-6.392, -9.934, 4.48], [-2.552, -10.841, 4.477], [-5.114, -10.837, 4.48], [-1.276, -5.417, 5.696], [-2.543, -4.524, 5.725], [-5.109, -8.133, 5.722], [-5.117, -4.525, 5.726], [-1.276, -1.788, 5.721], [-3.83, -5.407, 5.727], [-6.388, -9.035, 5.742], [-5.115, -0.91, 5.76], [-3.834, -9.041, 5.742], [-2.562, -8.135, 5.769], [-2.555, -0.907, 5.77], [-3.836, -1.815, 5.772], [-5.103, -3.591, 6.966], [-3.835, -2.779, 6.976], [-2.563, -3.586, 6.976], [-5.107, -7.213, 6.985], [-6.395, -6.32, 7.016], [-2.561, -7.207, 7.014], [-1.269, -2.695, 7.017], [-3.832, -9.966, 7.039], [-6.393, -9.971, 7.048], [-3.83, -6.316, 7.054], [-2.572, -0.023, 7.07], [-5.095, -0.028, 7.067], [-1.283, -5.269, 8.099], [-1.239, -1.633, 8.119], [-5.12, -8.161, 8.16], [-3.86, -8.99, 8.218], [-6.368, -8.997, 8.22], [-3.836, -5.312, 8.233], [-5.112, -4.494, 8.291], [-2.556, -8.132, 8.32], [-2.557, -4.489, 8.293], [-2.495, -0.94, 8.379], [-5.144, -0.886, 8.413], [-3.879, -2.462, 9.231], [-2.471, -7.413, 9.718], [-2.453, -0.205, 10.074], [-5.141, -8.291, 10.239], [-2.489, -10.201, 10.281], [-3.762, -5.962, 10.449], [-1.211, -4.966, 10.467], [-1.252, -2.137, 11.857], [-2.481, -7.611, 12.084], [-3.815, -1.289, 12.047], [-5.048, -6.693, 12.473], [-3.749, -4.132, 12.501], [-4.997, -9.674, 12.774], [-1.284, -4.841, 14.01], [-2.532, -10.361, 14.004], [-6.302, -7.799, 14.475], [-5.064, -2.391, 14.351], [-3.751, -6.917, 14.861], [-2.511, -1.542, 14.686], [-3.761, -4.198, 16.123], [-5.02, -9.703, 16.051], [-2.464, -8.821, 16.424], [-1.213, -3.341, 16.497], [-6.259, -6.235, 16.838], [-4.97, -0.895, 16.833]]}, "structure_relaxed_in_r2scan": {"lattice_angstrom": [[-5.11, 0.0, 0.0], [-2.555, -10.84, 0.0], [2.607, 4.525, 30.75]], "species": ["Zr", "Zr", "Si", "Si", "Zr", "Zr", "Zr", "Si", "Si", "Zr", "Zr", "B", "Zr", "N", "N", "N", "N", "B", "B", "B", "N", "N", "B", "B", "N", "B", "B", "B", "N", "N", "B", "N", "N", "N", "B", "B", "B", "N", "N", "B", "N", "N", "B", "B", "B", "N", "B", "N", "B", "B", "B", "N", "B", "N", "N", "N", "N", "B", "N", "B", "N", "N", "N", "N", "N", "N", "B", "B", "B", "B", "B", "B", "N", "N", "N", "N", "N", "N", "B", "B", "B", "B", "B", "B", "N", "N", "N", "N", "N", "N", "B", "B", "B", "B", "B", "B", "N", "N", "N", "N", "N", "N", "B", "B", "B", "B", "B", "B", "N", "N", "N", "N", "N", "N", "B", "B", "B", "B", "B", "B", "N", "N", "N", "N", "N", "N", "B", "B", "B", "B", "B", "B", "B", "N", "N", "N", "B", "B", "B", "N", "N", "N", "B", "B", "B", "N", "N", "N", "B", "B", "B", "N", "B", "N", "N", "B", "B", "N", "B", "B", "N", "B", "N", "N", "N", "N", "B", "B", "B", "B", "N", "B", "B", "B", "N", "N", "N", "N", "N", "Zr", "B", "Si", "Zr", "Zr", "Si", "Zr", "Zr", "Zr", "Si", "Si", "Zr", "Zr", "Zr", "Zr", "Si", "Si", "Zr", "Zr", "Zr", "Zr", "Si", "Si", "Zr", "Zr"], "cartesian_positions_angstrom": [[-3.894, -0.541, -12.704], [-5.188, -6.012, -12.483], [-3.874, -3.542, -12.216], [-5.148, -8.813, -12.101], [-1.348, -2.61, -11.942], [-2.595, -7.926, -11.864], [-3.906, -10.73, -10.506], [-5.214, -4.343, -10.299], [-6.535, -9.869, -10.218], [-2.622, -5.426, -10.175], [-3.85, -1.827, -10.088], [-1.311, -2.028, -9.553], [-5.09, -7.536, -9.251], [-6.482, -6.253, -8.371], [-3.731, -6.26, -8.356], [-3.87, -9.96, -8.318], [-6.391, -9.967, -8.28], [-5.079, -3.58, -8.256], [-2.592, -10.798, -8.267], [-5.108, -10.832, -8.241], [-1.273, -2.72, -8.224], [-3.819, -2.721, -8.162], [-2.562, -3.52, -8.165], [-2.545, -7.065, -8.12], [-2.554, -8.141, -7.058], [-6.376, -5.421, -7.068], [-3.861, -9.025, -7.05], [-3.83, -5.424, -7.06], [-5.102, -4.541, -7.052], [-5.115, -8.177, -7.026], [-6.372, -9.022, -7.029], [-5.121, -0.902, -7.015], [-2.552, -0.908, -6.995], [-2.548, -4.518, -7.012], [-1.275, -1.792, -6.98], [-3.835, -1.786, -6.976], [-5.108, -7.242, -5.796], [-6.384, -6.332, -5.772], [-3.833, -6.327, -5.764], [-2.557, -7.217, -5.746], [-3.827, -9.939, -5.748], [-6.395, -9.935, -5.738], [-5.105, -3.617, -5.743], [-5.11, -10.827, -5.729], [-2.556, -10.827, -5.738], [-1.272, -2.711, -5.724], [-2.552, -3.611, -5.728], [-3.833, -2.709, -5.716], [-1.274, -5.43, -4.483], [-3.835, -5.424, -4.478], [-3.835, -9.031, -4.478], [-2.557, -8.125, -4.477], [-6.385, -9.025, -4.47], [-5.107, -8.128, -4.473], [-5.112, -4.522, -4.477], [-2.552, -4.522, -4.47], [-2.554, -0.905, -4.46], [-1.271, -1.802, -4.457], [-5.108, -0.9, -4.464], [-3.834, -1.806, -4.457], [-1.278, -2.71, -3.194], [-3.832, -9.936, -3.194], [-3.832, -2.71, -3.194], [-6.387, -9.936, -3.194], [-6.387, -6.323, -3.194], [-3.832, -6.323, -3.194], [0.0, 0.0, -3.194], [-2.555, -7.227, -3.194], [-2.555, 0.0, -3.194], [-5.11, -7.227, -3.194], [-5.11, -3.613, -3.194], [-2.555, -3.613, -3.194], [-5.11, -0.903, -1.916], [-2.555, -8.13, -1.916], [-2.555, -0.903, -1.916], [-5.11, -8.13, -1.916], [-5.11, -4.517, -1.916], [-2.555, -4.517, -1.916], [-6.387, -9.033, -1.916], [-1.278, -5.42, -1.916], [-3.832, -9.033, -1.916], [-3.832, -5.42, -1.916], [-3.832, -1.807, -1.916], [-1.278, -1.807, -1.916], [-6.387, -9.936, -0.639], [-6.387, -6.323, -0.639], [-3.832, -9.936, -0.639], [-3.832, -6.323, -0.639], [-3.832, -2.71, -0.639], [-1.278, -2.71, -0.639], [-5.11, -7.227, -0.639], [-5.11, -3.613, -0.639], [-2.555, -7.227, -0.639], [-2.555, -3.613, -0.639], [-2.555, 0.0, -0.639], [0.0, 0.0, -0.639], [-5.11, -8.13, 0.639], [-5.11, -4.517, 0.639], [-2.555, -8.13, 0.639], [-2.555, -4.517, 0.639], [-2.555, -0.903, 0.639], [-5.11, -0.903, 0.639], [-3.832, -5.42, 0.639], [-3.832, -1.807, 0.639], [-1.278, -5.42, 0.639], [-1.278, -1.807, 0.639], [-3.832, -9.033, 0.639], [-6.387, -9.033, 0.639], [-3.832, -6.323, 1.916], [-3.832, -2.71, 1.916], [-6.387, -6.323, 1.916], [-1.278, -2.71, 1.916], [-3.832, -9.936, 1.916], [-6.387, -9.936, 1.916], [-2.555, -3.613, 1.916], [-2.555, 0.0, 1.916], [-5.11, -3.613, 1.916], [0.0, 0.0, 1.916], [-2.555, -7.227, 1.916], [-5.11, -7.227, 1.916], [-2.555, -4.517, 3.194], [-2.555, -0.903, 3.194], [-5.11, -4.517, 3.194], [-5.11, -0.903, 3.194], [-2.555, -8.13, 3.194], [-5.11, -8.13, 3.194], [-1.278, -1.807, 3.194], [-3.832, -9.033, 3.194], [-3.832, -1.807, 3.194], [-6.387, -9.033, 3.194], [-1.278, -5.42, 3.194], [-3.832, -5.42, 3.194], [-5.11, -7.229, 4.458], [-6.392, -6.33, 4.46], [-3.831, -2.702, 4.466], [-1.279, -2.7, 4.474], [-2.557, -3.602, 4.461], [-5.108, -3.6, 4.456], [-2.558, -7.233, 4.468], [-3.831, -6.324, 4.472], [-3.835, -9.944, 4.477], [-6.388, -9.942, 4.476], [-2.554, -10.846, 4.487], [-5.114, -10.847, 4.487], [-1.278, -5.404, 5.696], [-2.543, -4.515, 5.723], [-5.112, -8.129, 5.724], [-5.121, -4.514, 5.716], [-1.277, -1.789, 5.757], [-3.833, -5.401, 5.735], [-6.389, -9.041, 5.748], [-5.109, -0.911, 5.775], [-3.838, -9.045, 5.748], [-2.558, -8.131, 5.757], [-2.559, -0.907, 5.781], [-3.833, -1.813, 5.783], [-5.105, -3.583, 6.981], [-3.832, -2.774, 6.977], [-2.556, -3.578, 6.994], [-5.106, -7.2, 6.994], [-6.389, -6.308, 7.006], [-2.566, -7.188, 7.008], [-1.272, -2.682, 7.05], [-3.836, -9.965, 7.042], [-6.396, -9.967, 7.053], [-3.836, -6.303, 7.033], [-2.576, -0.026, 7.09], [-5.1, -0.031, 7.1], [-1.276, -5.257, 8.06], [-1.246, -1.664, 8.256], [-5.117, -8.147, 8.149], [-3.86, -8.98, 8.203], [-6.368, -8.983, 8.218], [-3.841, -5.337, 8.269], [-5.117, -4.489, 8.273], [-2.562, -8.111, 8.258], [-2.541, -4.503, 8.287], [-2.504, -0.914, 8.408], [-5.148, -0.852, 8.434], [-3.913, -2.44, 9.189], [-2.534, -7.566, 9.701], [-2.448, -0.077, 10.035], [-5.133, -8.197, 10.233], [-2.504, -10.137, 10.348], [-3.736, -5.825, 10.37], [-1.21, -4.724, 10.41], [-1.222, -2.099, 11.828], [-2.494, -7.493, 12.011], [-3.776, -1.208, 11.969], [-5.085, -6.538, 12.384], [-3.745, -4.04, 12.521], [-5.032, -9.542, 12.744], [-1.311, -4.751, 13.988], [-2.574, -10.253, 13.968], [-6.35, -7.67, 14.443], [-5.11, -2.294, 14.346], [-3.8, -6.803, 14.801], [-2.554, -1.42, 14.625], [-3.798, -4.1, 16.092], [-5.056, -9.586, 16.022], [-2.502, -8.703, 16.362], [-1.246, -3.218, 16.407], [-6.307, -6.12, 16.805], [-5.02, -0.761, 16.782]]}}], "notes_on_the_results": {"notes": ["the search could add or remove atoms at the chemical potentials given, as if from a reservoir, and the interface energy includes what that gained; had the two crystals been their only source, with pure elements left over, the same cells would give 3.26 J/m², or less if those elements reacted in turn"]}, "run_times": ["structure search with the learned potential PET-MAD, 3 runs (204 to 216 atoms): 1,247 to 1,420 s each on 16 vCPUs (AMD EPYC).", "r²SCAN relaxation in our DFT code, 2 runs (204 to 212 atoms): 493 to 553 s each on 16 vCPUs (AMD EPYC).", "r²SCAN single point in our DFT code (212 atoms): 403 s on 16 vCPUs (AMD EPYC).", "r²SCAN single point in our DFT code (204 atoms): 208 s on 16 vCPUs (AMD EPYC)."]}